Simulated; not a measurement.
{"what": "Modifying a surface, as before an etch: added F, on bare GaAs(110)", "coverage": "24 F atoms in the cell, which is 17.7 per nm², or 4 for each (1×1) cell of the unreconstructed face", "series": "The coverage changes, through 2, 4, 6, 8, 12, 16, 18, 24 and 30 in the cell.", "method": "Plane-wave PAW DFT in our DFT code, with a smooth cutoff centred on 570 eV, a Γ-centred 3×3 mesh, a dipole correction, and Gaussian smearing of 0.02 eV, extrapolated to zero. Slabs and gases were relaxed in r²SCAN+rVV10. RPBE, rev-vdW-DF2 and HSE06 are single points on the r²SCAN+rVV10 structures and lattice, and of those only rev-vdW-DF2 has dispersion. The cell keeps the untreated lattice, so a modified layer can be strained. Energies have no zero-point, thermal or spin–orbit terms, and none is a barrier. Each slab's energy had a search for lower electronic states, spin-polarised ones included (a lighter one in HSE06). Each gas is the lowest of a few shapes, in each functional's own lowest spin, which needn't be the measured ground state.", "starting_surface": "Ga₃₀As₃₀, over 135.3 Å². The slab was cut from the bulk crystal, with 5 atomic layers and a bare, relaxed back. The lowest 2 are held.", "search": "Basin hopping with short anneals, on the learned potentials PET-MAD-XS and PET-MAD-S (1.6), which have no spin, tried 17,504 structures, with the added atoms on the surface, in its bonds and beneath it. From the lowest, 200 more were tried on another learned potential. The lowest structures on like materials, at a neighbouring coverage (after a further search) and with other added elements were also tried here, first on a learned potential. The structure shown was missed by this coverage's own search, and found by a further search from a neighbouring coverage's lowest. The surface's own atoms could move, but none was added or lost. A structure didn't count if a molecule had come off, if two like added atoms had bonded, if one lay among the held atoms, or if it stood over 6 Å above the starting top. DFT calculated 24 of them and relaxed 14, with PET-MAD-S choosing the optimiser's steps. The lowest in this cell needn't be the real surface's form, nor one that it can reach.", "known_errors": "This kind's check against measurements passed for structures, and missed for energies and levels. In r²SCAN+rVV10, 25 bond lengths of adatoms on metals, Si and Ge were off by a mean 1.3% (0.03 Å), and the commonest site was right in all 30 layers, though for I on Ni(100) the lowest structure was a rebuilt one, and not the measured overlayer. It overbound H, O, Cl and I on metals by a mean 12% of the bond to the free atom (0.41 eV in 14 cases, against a mark of 8%), and by 28% in the four with a halogen. On those 14, rev-vdW-DF2 erred by 12% and RPBE by 5%. They take the lowest calculated coverage, which can be below the measured one. In r²SCAN+rVV10, eight changes of a work function, ionisation energy or electron affinity were off by a mean 38% (0.51 eV, against a mark of 25%), and 11 of 12 measured signs were right. The largest error was 87% (2.6 eV), for O on diamond, where the search found a rebuilt layer that the real surface needn't have. No binding energy was checked on a semiconductor. Against nine measured enthalpies of reactions among main-group gases, the bare electronic energies were off by a mean 2% (0.16 eV) in r²SCAN+rVV10, 8% in RPBE, 5% in rev-vdW-DF2 and 2% in HSE06. Against four of tungsten's fluorides, which also lack spin–orbit coupling, r²SCAN+rVV10 overbound by a mean 7% (0.9 eV). Removal energies haven't been checked against measurements, and aren't etch rates. They can jump by several eV between coverages, with how well the hole heals. Of about 1,600 whose remaining atoms another calculation also reached, a fifth were over 10% lower with the rest in its lowest known form. RPBE's removal energies can be far below the others'. In one test each on Si, TiN and HfO₂, relaxing the slabs in RPBE at its own volume raised them by 1, 5 and 19% (up to 0.65 eV), which closed under a fifth of that difference. A second search, twice as hard and from another seed, ended over 0.05 eV a cell above or below the first in 3 of 78 plain overlayers, and in 33 of 76 rebuilt layers. Those 33 differed by a median 3% of the mean reaction energy (0.04 eV), and four by over 10%. On the same structures and one k-point, VASP differed from our DFT code by a mean 0.7% in both 173 reaction energies (0.01 eV) and 100 removal energies (0.03 eV). Lower structures can still have been missed. A rebuilt layer's shift of levels depends on the structure that its search ended in, which all the methods share. In 76 such layers a second search moved it by a mean 22% (0.24 eV) in r²SCAN+rVV10, and by up to 2 eV, with a change of sign. It moved 78 plain overlayers' shifts by a mean 4%, and seven of those by 0.05 to 0.5 eV.", "lowest_structure_in_r²SCAN+rVV10": "Back bonds broken in the cell: 19. Added atoms that lie beneath a neighbour: 11. Atoms other than H, N, O, S and halogens that lie over 1.2 Å from the starting places that they best match: 4 As (up to 4.4 Å; 1 lifted by over 1.5 Å, and at most 3.3) and 3 Ga (up to 6.3 Å; 3 lifted by over 1.5 Å, and at most 4.3). New bonds among the surface's own atoms: 7 As–As.", "reaction_energies_eV (negative is downhill)": [{"reaction": "1/2 F₂(g) → F(surface)", "mean_from_the_starting_surface": {"r²SCAN+rVV10": -3.44, "RPBE": -2.97, "rev-vdW-DF2": -3.22, "HSE06": -3.26}, "methods_on_its_sign": "they agree", "mean_from_18_to_24_in_the_cell": {"r²SCAN+rVV10": -3.15, "RPBE": -2.79, "rev-vdW-DF2": -3.0, "HSE06": -3.02}}, {"reaction": "F(g) → F(surface)", "mean_from_the_starting_surface": {"r²SCAN+rVV10": -4.31, "RPBE": -3.95, "rev-vdW-DF2": -4.39, "HSE06": -4.03}, "methods_on_its_sign": "they agree"}, {"reaction": "HF(g) → F(surface) + 1/2 H₂(g)", "mean_from_the_starting_surface": {"r²SCAN+rVV10": -0.63, "RPBE": -0.27, "rev-vdW-DF2": -0.51, "HSE06": -0.35}, "methods_on_its_sign": "they agree"}], "taking_off_an_atom": {"about": "The energy to take one atom of the surface into the gas, alone or with ligands from within 5 Å. PET-MAD-S ranked up to 12 unlike atoms that have enough within that reach, mostly with only their own and the nearest others, and DFT relaxed what the easiest of those left behind. That had no further search, so each value is an upper bound on its reaction's energy in this cell. A lone atom was taken from a modified site. Bonds and moves are net changes, since a like atom can drop into the hole. Only these products were tried.", "from_this_surface": [{"leaves_as": "GaF(g)", "its_unpaired_electrons_in_r²SCAN+rVV10": 0, "energy_eV": {"r²SCAN+rVV10": 4.37, "RPBE": 2.96, "rev-vdW-DF2": 3.52, "HSE06": 4.0}, "methods_on_the_sign": "they agree", "bonds_cut": {"Ga–F": 4}, "net_bonds_gained_by_the_rest": {"Ga–F": 1, "As–Ga": -1}, "its_ligands": "It had 1 of its 1 ligand already.", "atoms_tried": 3, "largest_move_of_the_rest_Å": 1.95}, {"leaves_as": "GaF₃(g)", "its_unpaired_electrons_in_r²SCAN+rVV10": 0, "energy_eV": {"r²SCAN+rVV10": 3.42, "RPBE": 1.6, "rev-vdW-DF2": 2.67, "HSE06": 2.51}, "methods_on_the_sign": "they agree", "bonds_cut": {"Ga–F": 5, "As–F": 1}, "its_ligands": "It had 3 of its 3 ligands already.", "atoms_tried": 3, "largest_move_of_the_rest_Å": 2.24}, {"leaves_as": "AsF₃(g)", "its_unpaired_electrons_in_r²SCAN+rVV10": 0, "energy_eV": {"r²SCAN+rVV10": 1.33, "RPBE": 0.22, "rev-vdW-DF2": 1.03, "HSE06": 0.71}, "methods_on_the_sign": "they agree", "bonds_cut": {"As–F": 1, "Ga–F": 1}, "net_bonds_gained_by_the_rest": {"Ga–F": -1}, "its_ligands": "It had 3 of its 3 ligands already.", "atoms_tried": 6, "largest_move_of_the_rest_Å": 1.18}], "from_the_starting_surface": [{"leaves_as": "Ga(g)", "its_unpaired_electrons_in_r²SCAN+rVV10": 1, "energy_eV": {"r²SCAN+rVV10": 5.01, "RPBE": 3.89, "rev-vdW-DF2": 4.36, "HSE06": 4.7}, "methods_on_the_sign": "they agree", "bonds_cut": {"As–Ga": 3}, "net_bonds_gained_by_the_rest": {"As–As": 1}, "atoms_tried": 2, "largest_move_of_the_rest_Å": 1.27}]}, "the_modified_layer": {"about": "All in r²SCAN+rVV10, as means over each group. For the surface's own atoms, two numbers are the values before and after the modification. Bonds are judged by distance. A back bond joins two of the starting surface's atoms, other than H and terminal groups, and counts as broken once it's 25% longer or another atom has gone into it. ICOHP (more negative for a stronger covalent bond, and not a bond energy) and the bond order ICOBI come from our DFT code's own, still provisional projection, and compare only between bonds of the same elements. Bader's charges are left out where their basins are in doubt. Löwdin's depend on the projection, and show only trends.", "added_atoms": [{"atoms": "11 F, bonded to 2 Ga, with at least one of those over 0.6 Å above it", "height_over_those_Å": 0.07, "Bader_charge_e": -0.76, "Löwdin_charge_e": -0.45, "F–Ga": {"length_Å": 1.942, "range_Å": [1.86, 2.1], "ICOHP_eV": -4.29, "ICOBI": 0.38}}, {"atoms": "4 F, bonded to 2 Ga", "height_over_those_Å": 0.36, "Bader_charge_e": -0.75, "Löwdin_charge_e": -0.44, "F–Ga": {"length_Å": 1.925, "range_Å": [1.88, 2.02], "ICOHP_eV": -4.43, "ICOBI": 0.39}}, {"atoms": "4 F, bonded to 1 As", "height_over_those_Å": 0.62, "Bader_charge_e": -0.67, "Löwdin_charge_e": -0.43, "F–As": {"length_Å": 1.737, "range_Å": [1.7, 1.77], "ICOHP_eV": -6.88, "ICOBI": 0.73}}, {"atoms": "3 F, bonded to 1 Ga", "height_over_those_Å": 1.13, "Bader_charge_e": -0.74, "Löwdin_charge_e": -0.5, "F–Ga": {"length_Å": 1.764, "range_Å": [1.72, 1.81], "ICOHP_eV": -6.8, "ICOBI": 0.66}}, {"atoms": "2 F, bonded to 1 As and 1 Ga", "height_over_those_Å": 0.7, "Bader_charge_e": -0.73, "Löwdin_charge_e": -0.46, "F–As": {"length_Å": 2.109, "range_Å": [2.05, 2.17], "ICOHP_eV": -2.54, "ICOBI": 0.31}, "F–Ga": {"length_Å": 1.863, "ICOHP_eV": -5.47, "ICOBI": 0.46}}], "lowest_and_highest_added_atom_over_the_starting_top_Å": [-1.24, 5.31], "mean_distance_to_the_nearest_like_added_atom_Å": {"F": 2.59}, "the_surface's_atoms": [{"atoms": "2 As, bonded to 1 F of the added atoms", "rise_Å": -0.02, "Bader_charge_e": [-0.63, 0.83], "change_of_Löwdin_charge_e": 0.84, "back_bonds_an_atom": {"before": 3.0, "kept": 0.0, "broken": 3.0, "new": {"As": 2.0}}}, {"atoms": "1 lifted As, bonded to 4 F of the added atoms", "rise_Å": 3.34, "Bader_charge_e": [-0.63, 2.08], "change_of_Löwdin_charge_e": 1.73, "back_bonds_an_atom": {"before": 3.0, "kept": 0.0, "broken": 3.0}}, {"atoms": "3 Ga, bonded to 1 F of the added atoms", "rise_Å": -0.1, "Bader_charge_e": [0.73, 1.1], "change_of_Löwdin_charge_e": 0.38, "back_bonds_an_atom": {"before": 4.0, "kept": 3.0, "broken": 1.0}, "kept_back_bonds": {"to": "As", "length_Å": [2.46, 2.457], "ICOHP_eV": [-4.89, -5.01], "ICOBI": [0.786, 0.8]}}, {"atoms": "1 Ga, bonded to 2 F of the added atoms", "rise_Å": -0.02, "Bader_charge_e": [0.73, 1.25], "change_of_Löwdin_charge_e": 0.44, "back_bonds_an_atom": {"before": 4.0, "kept": 3.0, "broken": 1.0}, "kept_back_bonds": {"to": "As", "length_Å": [2.46, 2.48], "ICOHP_eV": [-4.89, -4.82], "ICOBI": [0.786, 0.746]}}, {"atoms": "2 Ga, bonded to 4 F of the added atoms", "rise_Å": 0.3, "Bader_charge_e": [0.68, 1.79], "change_of_Löwdin_charge_e": 0.82, "back_bonds_an_atom": {"before": 3.0, "kept": 1.0, "broken": 2.0}, "kept_back_bonds": {"to": "As", "length_Å": [2.413, 2.409], "ICOHP_eV": [-5.25, -5.48], "ICOBI": [0.842, 0.822]}}, {"atoms": "1 Ga, bonded to 5 F of the added atoms", "rise_Å": 0.29, "Bader_charge_e": [0.68, 1.83], "change_of_Löwdin_charge_e": 0.81, "back_bonds_an_atom": {"before": 3.0, "kept": 1.0, "broken": 2.0}, "kept_back_bonds": {"to": "As", "length_Å": [2.413, 2.415], "ICOHP_eV": [-5.25, -5.41], "ICOBI": [0.842, 0.802]}}, {"atoms": "1 lifted Ga, bonded to 5 F of the added atoms", "rise_Å": 4.27, "Bader_charge_e": [0.68, 2.16], "change_of_Löwdin_charge_e": 1.22, "back_bonds_an_atom": {"before": 3.0, "kept": 0.0, "broken": 3.0}}, {"atoms": "2 lifted Ga, bonded to 6 F of the added atoms", "rise_Å": 2.79, "Bader_charge_e": [0.68, 2.21], "change_of_Löwdin_charge_e": 1.14, "back_bonds_an_atom": {"before": 3.0, "kept": 0.0, "broken": 3.0}}], "broken_back_bonds_in_the_cell": 19}, "levels_eV": {"about": "The edges are the highest filled and lowest empty levels on the mesh, from the vacuum over the top face. The whole slab's are often states of its untreated back, so the upper half's take only levels with a third or more of their weight above about the starting slab's middle, and can jump by 1 eV or more as a level crosses that share. They are a thin slab's, which may be surface states, and aren't the bulk's ionisation energy or electron affinity.", "edges": {"r²SCAN+rVV10": {"before": {"whole_slab": [-5.17, -4.08], "upper_half": [-5.17, -4.08]}, "after": {"whole_slab": [-6.59, -5.29], "upper_half": [-6.59, -5.03]}}, "HSE06": {"before": {"whole_slab": [-5.33, -3.91], "upper_half": [-5.33, -3.91]}, "after": {"whole_slab": [-6.85, -5.19], "upper_half": [-6.85, -4.88]}}}, "rise_of_the_vacuum_level_over_the_held_atoms'_potential": {"r²SCAN+rVV10": 1.37, "RPBE": 1.37, "rev-vdW-DF2": 1.42, "HSE06": 1.47}}, "other_structures": {"others_that_r²SCAN+rVV10_relaxed_to_within_0.01_to_0.2_eV_a_cell": 1, "some_with_other_sites_or_bonds (which needn't be the next lowest)": [{"r²SCAN+rVV10_energy_above_this_one_eV_a_cell": 0.72, "added_atoms": "10 F bonded to 2 Ga, with at least one of those over 0.6 Å above it; 6 F bonded to 1 Ga; 6 F bonded to 2 Ga; 2 F bonded to 1 As. Broken bonds of the surface's own: 22. New ones: 10."}]}, "structure": {"about": "Relaxed in r²SCAN+rVV10, in Cartesian Å, and without its 29 deepest atoms.", "cell": [[11.98, 0.0, 0.0], [0.0, 11.295, 0.0], [0.0, 0.0, 28.0]], "added": ["F 8.04 10.53 15.77", "F 2.21 10.55 15.47", "F 0.04 10.77 13.92", "F 4.25 10.67 13.86", "F 9.45 0.60 13.55", "F 6.77 0.59 13.47", "F 9.49 9.50 13.42", "F 6.75 9.49 13.32", "F 2.14 9.21 13.32", "F 4.57 0.90 11.66", "F 11.60 0.84 11.61", "F 11.73 9.72 11.47", "F 4.49 9.81 11.32", "F 9.41 10.81 11.19", "F 2.78 4.19 11.12", "F 6.80 10.79 11.07", "F 9.34 4.13 11.07", "F 2.11 10.99 10.83", "F 7.66 1.93 10.38", "F 3.05 1.70 9.55", "F 6.14 7.30 9.52", "F 9.87 1.27 9.30", "F 0.61 1.50 9.27", "F 5.50 1.19 9.23"], "others": ["Ga 8.09 10.64 14.06", "As 2.21 10.84 13.80", "Ga 10.70 10.77 12.65", "Ga 5.56 10.76 12.51", "As 8.23 5.37 10.47", "As 3.76 5.49 10.42", "As 10.04 7.08 10.40", "As 11.95 5.50 10.39", "As 1.86 7.10 10.38", "Ga 0.36 11.14 10.18", "Ga 3.94 0.11 10.08", "Ga 8.20 0.29 10.00", "Ga 9.97 8.37 8.32", "As 7.95 4.16 8.30", "Ga 1.92 2.69 8.29", "As 11.95 4.24 8.27", "Ga 1.98 8.33 8.27", "As 3.89 4.25 8.26", "As 3.95 9.84 8.24", "As 8.04 9.94 8.24", "As 11.98 9.79 8.23", "Ga 5.87 2.78 8.22", "Ga 6.02 8.55 8.22", "Ga 9.97 2.79 8.16", "Ga 7.97 5.62 6.28", "Ga 0.02 11.26 6.26", "Ga 11.96 5.64 6.26", "Ga 4.00 5.66 6.25", "Ga 4.00 11.27 6.25", "As 9.96 7.06 6.23", "As 6.00 7.09 6.23"]}, "run_times": ["r²SCAN+rVV10 relaxation of the starting surface in our DFT code, with other functionals' single points (60 atoms): 781 s on 16 vCPUs (AMD EPYC).", "r²SCAN+rVV10 relaxations of a gas in our DFT code, with other functionals' single points, 8 runs (1 to 4 atoms): 29 to 1,851 s each on 8 vCPUs (AMD EPYC, Intel Xeon).", "relaxations with the treatment undone, on the learned potential PET-MAD-S (1.6): 21 s on 16 vCPUs (AMD EPYC 9755).", "r²SCAN+rVV10 relaxations of the surfaces that products leave behind, in our DFT code, with other functionals' single points (59 atoms): 2,454 s on 16 vCPUs (AMD EPYC).", "HSE06 single points in our DFT code, from r²SCAN+rVV10's states (60 atoms): 89 s on one H200.", "basin hopping on the learned potentials PET-MAD-XS and PET-MAD-S (1.6), 4 runs (84 atoms): 2,205 to 2,965 s each on 16 vCPUs (AMD EPYC, Intel Xeon).", "random changes to structures, with no calculation: 4 s on 4 vCPUs (Intel Xeon).", "relaxations with a learned potential, and not DFT, 5 runs (84 atoms): 1 to 16 s each on one shared H100.", "r²SCAN+rVV10 relaxations of a coverage's candidates in our DFT code, with other functionals' single points, 2 runs (84 atoms): 3,280 to 10,301 s each on 16 vCPUs (AMD EPYC 9755, Intel Xeon).", "r²SCAN+rVV10 relaxations of the surfaces that products leave behind, in our DFT code, with other functionals' single points (82 atoms): 3,776 s on 32 vCPUs (AMD EPYC).", "HSE06 single points in our DFT code, from r²SCAN+rVV10's states (82 atoms): 208 s on one H100.", "a look for atoms to remove, on the learned potential PET-MAD-S (1.6): 88 s on 32 vCPUs (AMD EPYC 9755)."]}